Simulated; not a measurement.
{"film": "amorphous In–Ga oxide (In:Ga = 3:1)", "defect": "one added H", "method": "Plane-wave PAW DFT in VASP 6.6.1, with the potentials In_d, Ga_d_GW, Zn, O and H, at 450 eV, in a periodic amorphous cell of about 72 metal atoms, made self-consistent at the one k-point (¼, ¼, ¼). Each run begins with a rough one in PBEsol, which in a charged cell gives a BRMIX warning, as it starts from neutral atoms. Every run is a single point at a structure that r²SCAN relaxed in our DFT code, in a cell that a learned potential had quenched. A defect's structure is a minimum from a search about one site. It needn't be the lowest there, nor its charge the stable one. The cell has one defect for about 100 O, and a uniform background cancels any charge. Its O are matched to the perfect film's by the least movement, which also names any vacant site, and a distance from the defect is from the nearest of that site and its H. r²SCAN and LAK are meta-GGAs, and HSE06 is a screened hybrid. A quadrupole coupling, as NMR sees it, is C_Q = eQV_zz/h, where V_zz is the largest principal value in size of the electric field gradient at the nucleus, with the atoms at rest and no spin. η is that tensor's asymmetry, from 0 to 1, and near 1 the sign of C_Q means little. Q is 2.85783 for ²H, −25.58 for ¹⁷O, 772 for ¹¹⁵In, 107 for ⁷¹Ga and 122 for ⁶⁷Zn, in mb (Pyykkö, Mol. Phys. 116, 1328, 2018), the last good to 8%. The cores are frozen, so their polarisation is left out. The atoms described are any H, any hydroxyl's O, the nearest metal to any H on metal and, where electrons are trapped, the nearby metal or pair of metals whose spheres gain most s electrons in r²SCAN. Beside an H, those must also match the metals that hold the electrons in our DFT code. If that leaves no O or no metal, the most changed one is added, which is that within 4 Å whose 1s level the defect moves most, up or down. In, Ga and Zn count as bonded to O within 2.65, 2.35 and 2.5 Å, and to H within 2.45, 2.2 and 2.25, and H to O within 1.3.", "film's_making": "The film is modelled by 8 cubic, periodic and stoichiometric cells of 180 atoms, with no surface and no hydrogen of their own. A learned potential cooled each from a melt, at 10 K/ps from 1,900 to 700 K, at no pressure. r²SCAN relaxed the cells to zero pressure, though a cube keeps a shear stress of about 1 GPa, and aged them: it put a vacancy (neutral, and +2) or a proton at each O, or a hydride beside each metal atom, relaxed, undid that and relaxed again, and kept any form that was over 0.04 eV lower with no O–O or metal–metal bond. A wider search can still find lower ones. A sputtered or ALD film isn't made so, and its structure may differ.", "known_errors": "Against PySCF's r²SCAN with all electrons in 11 small molecules, the gradients at In, Ga and Zn were on average 10 to 12% too small with the usual potentials, and 2 to 4% with semicore ones, which free the next s and p shells. With either they were about 4% too small at O, and 3% too large at H. In four cells of amorphous InGaZnO₄, semicore potentials raised In's by 10%, Ga's by 9% and Zn's by 4%. No value here is corrected for that. In five defects' cells with the usual potentials, a cutoff of 600 eV or four k-points moved an element's in r²SCAN by under 1% on average. No larger cell was tried, and no second code has repeated a film.", "lab_check": "Against seven measured couplings of Zn, Ga and O in crystalline oxides and hydroxides, r²SCAN's median miss was 20%, which misses our bar of 15%, LAK's 20% and HSE06's 18%. r²SCAN's were 20 to 26% too small at three Ga, 43% at the one Zn, and up to 17% too large at three O. With semicore potentials, which we tried afterwards, its median miss was 18%. We found none at In or H, or in a film.", "series": "Quadrupole couplings: added H atoms in amorphous In–Ga oxide (In:Ga = 3:1)", "cell": {"name": "cell 7, site 156", "atoms_with_no_defect": "In54 Ga18 O108", "side_Å": 13.26, "film's_density_g/cm³": 6.51}, "charge": "−1", "hydrogen_is": "H on metal", "atoms_within_4_Å_of_the_defect_or_described_below,_by_their_numbers_in_this_cell,_xyz_in_Å": "H 180: 0.00 0.00 0.00; In 19: -0.20 1.64 -1.04; In 42: -1.33 -1.47 -0.62; In 3: 1.88 -0.88 0.14; O 164: -0.35 2.15 0.95; O 82: -1.01 0.02 -2.17; In 43: -0.65 0.48 2.30; O 85: 1.46 -0.03 1.95; O 109: 0.53 -2.37 -0.27; O 100: -1.62 -1.20 1.49; O 133: 2.25 0.55 -1.28; O 99: -3.29 -0.88 -0.97; O 167: -2.37 2.38 -1.40; O 177: 1.34 -1.15 -3.31; O 126: -0.09 2.38 -3.05; In 50: 1.05 3.50 1.61", "about_this_form": ["This form came from a search for H on metal, which usually isn't the lowest at this charge: in r²SCAN a hydroxyl beside a metal–metal bond is often lower."], "nuclei": [{"nucleus": "²H of atom 180", "is": "an H on metal", "neighbours_(and_how_many_O_each_metal_has)": "In at 1.95 Å (4 O), In at 2.07 Å (5 O), In at 2.08 Å (4 O), In at 2.43 Å (6 O); nearest O at 2.38 and 2.39 Å", "C_Q_MHz": {"r²SCAN": -0.022, "LAK": -0.023, "HSE06": -0.023}, "η": {"r²SCAN": 0.93, "LAK": 0.91, "HSE06": 0.9}}, {"nucleus": "¹⁷O of atom 133", "is": "the most changed O within 4 Å", "neighbours_(and_how_many_O_each_metal_has)": "In at 2.05 Å (4 O), In at 2.12 Å (6 O), In at 2.15 Å (6 O)", "from_the_defect_Å": 2.65, "in_the_perfect_film": "In at 2.05 Å (4 O), In at 2.14 Å (6 O), In at 2.22 Å (6 O), In at 2.51 Å (6 O)", "moved_from_there_Å": 0.1, "in_the_perfect_film_in_r²SCAN": {"C_Q_MHz": -1.64, "η": 0.83}, "C_Q_MHz": {"r²SCAN": -1.48, "LAK": -1.31, "HSE06": -1.61}, "η": {"r²SCAN": 0.58, "LAK": 0.6, "HSE06": 0.59}}, {"nucleus": "¹¹⁵In of atom 19", "is": "the nearest metal to an H on metal", "neighbours": "O at 2.06, 2.13, 2.14 and 2.32 Å; H at 1.95 Å; nearest metal In at 3.33 Å", "from_the_defect_Å": 1.95, "in_the_perfect_film": "O at 2.03, 2.10, 2.13, 2.40, 2.45 and 2.51 Å; nearest metal In at 3.29 Å", "moved_from_there_Å": 0.32, "in_the_perfect_film_in_r²SCAN": {"C_Q_MHz": -345, "η": 0.93}, "C_Q_MHz": {"r²SCAN": -347, "LAK": -342, "HSE06": -367}, "η": {"r²SCAN": 0.9, "LAK": 0.91, "HSE06": 0.89}}], "other_atoms_within_4_Å": {"columns": "the atom (and its neighbours), its distance from the defect in Å, C_Q in MHz in the perfect film in r²SCAN, the same here in r²SCAN, LAK and HSE06, and η here in r²SCAN", "rows": ["In 42 (5 O and 1 H, was 5 O) 2.07 -267 -251 -248 -263 0.59", "In 3 (4 O and 1 H, was 4 O) 2.08 164 172 169 178 0.33", "O 164 (In3) 2.38 6.30 6.00 5.68 6.23 0.29", "O 82 (In4) 2.39 2.86 -1.77 -1.69 -1.86 0.43", "In 43 (6 O and 1 H, was 6 O) 2.43 -230 -206 -206 -218 0.32", "O 85 (In2Ga) 2.44 5.47 4.81 4.40 5.05 0.35", "O 109 (In2Ga) 2.44 5.64 5.01 4.49 5.31 0.62", "O 100 (In2Ga) 2.51 6.45 5.96 5.46 6.23 0.55", "O 99 (In3) 3.54 4.47 4.36 3.96 4.63 0.06", "O 167 (In3Ga) 3.64 2.47 -2.03 -1.88 -2.12 0.69", "O 177 (In2Ga) 3.75 5.57 5.36 5.05 5.54 0.41", "O 126 (In4) 3.87 1.16 1.54 1.48 1.59 0.30", "In 50 (5 O) 3.99 186 -190 -188 -201 0.83"]}, "run_times": ["r²SCAN ground state, with core levels and field gradients, in VASP, 2 runs (180 to 181 atoms): 589 to 654 s each on 16 vCPUs (Intel Xeon).", "LAK ground state, with core levels and field gradients, in VASP (181 atoms): 655 s on 16 vCPUs (Intel Xeon).", "HSE06 ground state, with core levels and field gradients, in VASP (181 atoms): 2,942 s on 16 vCPUs (AMD EPYC)."]}